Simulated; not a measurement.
{"formula": "SrCO3", "space_group": "Pnma", "property": "point defect", "of": {"defect": "F on O's site", "site": ["O", "4c", 0.0963, 0.25, 0.5894]}, "method": {"name": "HSE06 supercell at one k-point, with the atoms held where r²SCAN left them after a search in PBEsol, and corrected for its size", "program": "VASP 6.6.1, with our DFT code for the band gap and the permittivities, and pydefect 0.10.1 for the correction"}, "notes": ["The study in r²SCAN has these doubts. A charge more negative than −1 would be unusual for this defect, and isn't counted. Its last electrons may be trapped on the host's atoms beside it. Whether a charge more negative than −1 is stable isn't known, since that turns on an energy that this method can't give. The hybrid ran only on its structures, so a level beside a charge of −2 isn't settled here either.", "Only the nearest neighbours are listed, so longer bonds may be left out.", "The remaining notes are on the crystal's structure and ground state.", "The gap in r²SCAN is typically 20 to 30% too narrow, by our tests."], "caution": "Some of these results are doubtful; see the notes after them.", "structure": {"cell": {"a": 5.987, "b": 5.114, "c": 8.434}, "sites": [["Sr", "4c", 0.2434, 0.25, 0.0837], ["C", "4c", 0.087, 0.25, 0.7416], ["O", "4c", 0.0963, 0.25, 0.5894], ["O", "8d", 0.0876, 0.0321, 0.8183]], "relaxed_in": "r²SCAN", "starting_structure": "a measured one from the Crystallography Open Database"}, "values": {"host_band_gap_eV": 6.44, "stable_charges": [1, -1], "further_charges_may_be_stable": true, "transition_levels": [{"charges": "+1/-1", "above_valence_band_eV": 3.46, "below_conduction_band_eV": 2.98}]}, "ground_state": {"method": "r²SCAN", "program": "our DFT code", "energy_above_hull_meV_per_atom": 0, "magnetic_order": "none"}, "notes_on_the_results": {"notes": ["Charges from +1 to −3 were calculated, in a supercell of 80 atoms whose images lie 10.3 Å apart. There, at one mean-value k-point, away from Γ, VASP relaxed 19 defect structures with PBEsol, and then, with r²SCAN, the best at each charge that the defect held. A relaxation stops, often at its first step in the second functional, once it is predicted to gain under 4 meV more in the first or 8 meV in the second, and that gain is counted. One that runs out of steps may have up to 50 meV left. The size correction (after Kumagai and Oba) uses a static permittivity of 6.3 to 7.9 by axis. Of two sites it is on the one that is lowest at a charge of +1, by 0.00 eV in PBEsol. Its other charges were started only there, and on another site its levels may differ.", "VASP then ran HSE06 on five of the defect's structures and on the perfect cell, with the atoms held. Those are the states that were stable in r²SCAN or might become so, and the hybrid hasn't tested any other charge. The valence-band top is the perfect cell's highest level, moved by r²SCAN's step from its k-point to the true top, and the gap of 6.4 eV is HSE06's by our DFT code.", "As the Fermi level rises through the gap, the defect's charge seems to go from +1 to −1, then −2. (+1/−1) lies 3.46 eV above the valence-band top and 2.98 eV below the conduction-band bottom. It takes more than one electron at once (negative U), and there the charge 0 lies 0.18 eV higher. (−1/−2) isn't settled, and came out 6.30 eV above the valence-band top and 0.14 eV below the conduction-band bottom.", "Counting from the valence-band top, the study from r²SCAN's energies, in the same gap, has (+1/0) at 3.37 eV; (0/−1) at 3.38 eV; (−1/−2) at 6.14 eV. Not all of that study's levels are settled.", "At a charge of +1, it has 1 C at 1.45 Å, where O had 1 C at 1.29 Å. At a charge of −1, it has 3 Sr at 2.37 to 2.67 Å, 1 C at 2.40 Å and 2 O at 2.82 Å, where O had 1 C at 1.29 Å, 2 O at 2.23 Å and 2 Sr at 2.73 Å, and lies 0.6 Å off the site, and one C atom has moved 0.9 Å away from the defect's site. At a charge of −2, with one unpaired electron and 60% of the atoms' spin on one C, it has 3 Sr at 2.31 to 2.65 Å, 1 C at 2.65 Å and 2 O at 2.78 Å, where O had 1 C at 1.29 Å and 2 Sr at 2.73 Å, and lies 1.0 Å off the site, and one C atom has moved 0.9 Å off its site.", "That near the conduction-band bottom, and at so high a charge, (−1/−2) may not lie in the gap at all, given the error of the correction for the cell's size.", "HSE06 often makes so wide a gap too narrow, by a few tenths of an eV or, in the widest, by over 2 eV, so levels may lie further from one edge or both than is given, and one just inside the true gap may be missed."], "on_the_method": {"known_error": "Twenty donors' levels were 0.13 eV from measured ones on average, but the eight deeper than 0.1 eV were 0.3 off and the worst 1.2."}}, "run_times": {"this_property": ["Our DFT code, r²SCAN single point (20 atoms, 36 k-points): 4 s on 4 vCPUs (AMD EPYC).", "Our DFT code, HSE06 single point with band energies (20 atoms, 24 k-points, bands at 1 k-point): 35 s on 16 vCPUs (Intel Xeon).", "Our DFT code, r²SCAN single point with band energies (20 atoms, 90 k-points, bands at 4 k-points): 10 s on 4 vCPUs (AMD EPYC).", "Our DFT code, r²SCAN DFPT Γ-point phonons, permittivity and Born charges with their ground state (20 atoms, 36 k-points, further k-points of its own for the field's response): 32 s on 16 vCPUs (AMD EPYC).", "pydefect, finite-size charge corrections, 24 runs: 2 to 3 s each on 4 vCPUs, summing to 52 s.", "Its runs, timed or not, include those on the perfect crystal, and the semilocal search for the defect's structures."]}}